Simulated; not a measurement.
{"formula": "IrVO5", "space_group": "C2/c", "property": "surface energy and work function", "of": {"face": "(1 1 -1)", "terminations": ["O, with 2 O at 0.57 Å beneath it as cut", "O, with Ir at 0.58 Å beneath it as cut"]}, "method": {"name": "r²SCAN on a slab", "program": "dft", "known_error": "In our r²SCAN tests on four faces of Fe and Ni, work functions were 0.25 to 1.0 eV too low, and Fe's mean surface energy matched measurement; other magnets' are untested."}, "notes": ["The slab was started in the crystal's magnetic order, and no other was tried at the face.", "The surface stress is rough: in our test on one face of a metal, it went from 0.8 to 1.9 N/m with the mesh and the thickness.", "The cut breaks 5.3 Ir–O (1.84 to 1.97 Å) and 2.7 V–O (1.72 Å) bonds per nm², for the two new faces together.", "The slab's two sides differ, so its energy and stress are their means, and any pair of numbers is in the order of the terminations.", "The slab is bare and stoichiometric. A learned potential (PET-OMat) chose its cut and starting positions, from which r²SCAN relaxed it, with its middle held. A reconstruction may have been missed, and no other thickness was tried.", "The values leave out spin–orbit coupling.", "The remaining notes are on the crystal's structure and ground state.", "Without a U, r²SCAN can turn an insulating oxide or halide with moments into a metal.", "r²SCAN can give a metal moments that are too large, or that the real one lacks, and can choose the wrong order."], "caution": "Some of these results are doubtful; see the notes after them.", "structure": {"cell": {"a": 7.637, "b": 7.628, "c": 7.215, "beta": 119.27}, "sites": [["Ir", "4a", 0, 0, 0], ["V", "4e", 0, 0.3844, 0.25], ["O", "4e", 0, 0.9535, 0.25], ["O", "8f", 0.0161, 0.2506, 0.4469], ["O", "8f", 0.2065, 0.4809, 0.844]], "relaxed_in": "r²SCAN", "starting_structure": "a calculated one from the Alexandria database", "slab": {"atoms": 42, "thickness_A": 14.7, "surface_cell": {"a": 5.4, "b": 7.36, "gamma": 109.8}}}, "values": {"mean_surface_energy_J_per_m2": 0.77, "work_function_eV": null, "mean_tensile_surface_stress_averaged_over_directions_N_per_m": -0.3, "outer_atoms_move_out_from_slab_middle_A": [{"O": -0.11}, {"O": 0.71}]}, "ground_state": {"method": "r²SCAN", "program": "dft", "energy_above_hull_meV_per_atom": 65, "magnetic_order": "antiferromagnetic"}, "notes_on_the_results": {"notes": ["The crystal has next to no gap, but the slab has one of 0.21 eV, and its Fermi level is taken at the middle of that. So its levels are unreliable, and aren't given as values.", "Relaxing forms new V–O bonds of 1.86 Å in place of severed ones.", "It moves O atoms by up to 1.9 Å, so the values are of a face that has rearranged, and may no longer end as it was cut.", "The remaining notes are on the crystal's structure and ground state.", "Spin–orbit coupling takes the ground state's density of states at the Fermi level from 0.11 to 0.15 per eV per atom.", "The moments vanish in a run with spin–orbit coupling, so the magnetic order that is given may exist only without it."]}, "run_times": {"this_property": ["The learned potential PET-OMat, first guess at the structure, which DFT may not use (14 atoms): 13 s on 4 vCPUs (AMD EPYC).", "The learned potential PET-OMat, screening and relaxations of candidate slabs, 3 runs (at most 96 atoms): from 3.1 min (1 face) to 16 min (14 faces) on 16 vCPUs (AMD EPYC), summing to 23 min.", "r²SCAN relaxation in a fixed cell, 5 runs (spin-polarised, cell with vacuum): from 2.8 min (42 atoms, 35 k-points, 7 steps) to 10 min (56 atoms, 28 k-points, 14 steps) on 16 vCPUs (AMD EPYC), summing to 25 min.", "r²SCAN single point, 10 runs (spin-polarised): from 69 s (14 atoms, 1,144 k-points) to 5.5 min (56 atoms, 66 k-points, cell with vacuum) on 16 vCPUs (AMD EPYC), summing to 30 min.", "r²SCAN single point with band energies, 3 runs (spin-polarised, cell with vacuum): from 2.7 min (28 atoms, 121 k-points, bands at 38 k-points) to 5.2 min (42 atoms, 88 k-points, bands at 29 k-points) on 16 vCPUs (AMD EPYC), summing to 12 min.", "Together these used 24 vCPU-hours.", "These runs were for 5 cuts of its faces together."]}}